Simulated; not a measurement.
{"formula": "TiMn5Co6", "space_group": "Immm", "property": "magnetocrystalline anisotropy and orbital moments", "method": {"name": "r²SCAN with spin–orbit coupling, in the projected form, by second variation, summed by tetrahedra, without the spins' canting", "program": "dft", "known_error": "On 20 ferromagnetic metals in our tests, given their measured structures and orders, it had the measured easy direction for 16 and the anisotropy constant within a factor of two for 10, but another order can reverse its sign. r²SCAN has no unique form for spins that can tilt. On 60 random magnets with small cells, in the DFT code but with smearing, older PAW data and coarser k-meshes, the spin–orbit part in its multicollinear form, which we trust less, differed from the projected form's by a median of 21%, and had the other sign for 6."}, "notes": ["These values belong to the calculated collinear order, which may well not be the real one, and another order would have others.", "The anisotropy is for 0 K, and includes the dipolar energy. We haven't tested the orbital moments against measurements.", "An element's sites are numbered as they come in the structure.", "The remaining notes are on the crystal's structure and ground state.", "r²SCAN puts the magnetic metals Cr, Fe and Co too low in energy beside many of their compounds, so one that has been made can seem unstable, most of all where that element is among its competing phases.", "r²SCAN can give a metal moments that are too large, or that the real one lacks, and can choose the wrong order.", "r²SCAN's large moments on Mn made several metals' volumes over 5% too large in our tests."], "caution": "Some of these results are doubtful; see the notes after them.", "values": {"anisotropy_constant_MJ_per_m3": 0.018, "anisotropy_energy_meV_per_magnetic_atom": 0.0014, "easy_axis": "a", "hard_axis": "c", "direction_is_clear_of_the_k_point_error": false, "spin_magnetisation_T": 1.75, "orbital_moments_μB": {"spins along a": {"Ti": -0.009, "Mn1": 0.013, "Mn2": 0.013, "Mn3": 0.014, "Co1": 0.031, "Co2": 0.035}, "spins along b": {"Ti": -0.01, "Mn1": 0.012, "Mn2": 0.013, "Mn3": 0.013, "Co1": 0.037, "Co2": 0.033}}}, "structure": {"cell": {"a": 4.054, "b": 5.736, "c": 12.165}, "sites": [["Ti", "2a", 0, 0, 0], ["Mn", "2d", 0.5, 0, 0.5], ["Mn", "4i", 0, 0, 0.3336], ["Mn", "4j", 0.5, 0, 0.1676], ["Co", "4h", 0, 0.2489, 0.5], ["Co", "8l", 0, 0.2507, 0.1673]], "relaxed_in": "r²SCAN", "starting_structure": "a calculated one from the Alexandria database"}, "ground_state": {"method": "r²SCAN", "program": "dft", "energy_above_hull_meV_per_atom": 32, "magnetic_order": "ferrimagnetic"}, "notes_on_the_results": {"notes": ["Spin–orbit coupling is added to the collinear state by second variation. In r²SCAN the spin moments within atomic spheres are Ti −0.64, Mn1 3.15, Mn2 3.12, Mn3 3.07, Co1 1.30, Co2 1.25 μB. The magnetic atoms are taken to be those of Mn1, Mn2, Mn3, Co1 and Co2.", "The easiest direction comes out as a. Spins along b cost 0.0014 meV per magnetic atom more, and along c, the hardest, 0.0030. The barrier between the first two is K = 0.0178 MJ/m³, to within about 0.0115 from the k-points and how they are summed. K is too near its error, so which direction is easier isn't settled.", "In meV per magnetic atom, the energy along b less that along a is made of −0.0003 from spin–orbit coupling in second variation with smearing, −0.0005 from removing the smearing and +0.0023 from the dipolar fields between the atoms (without a sample's shape). Half the change in each element's spin–orbit energy is Ti +0.0002, Mn −0.0071, Co +0.0066. That splits what two elements cause together equally between them, and would add up to the first part if second order were exact. The shares leave out what removing the smearing adds, so they are at best a rough guide to which element causes the anisotropy.", "Orbital moments are means over a site's atoms, projected on orthogonalised (Löwdin) atomic orbitals, in second variation, and positive where parallel to the atom's spin.", "The anisotropy field 2|K|/M would be 0.0255 T and the hardness 0.09, but no field, magnetic hardness or energy product is given as a value, since K's sign isn't settled.", "The elements' parts nearly cancel, so second variation may be far off a self-consistent result.", "The dipolar part is summed over the spin density of the run without spin–orbit coupling. It leaves out each atom's field on itself, taking an atom to be all the points that lie nearest to it.", "In its projected form, r²SCAN sees the spin density only along the direction that is being tested, so a tilt of the spins away from that direction has no exchange field. Symmetry lets the spins cant when they lie along some of these directions. The projected form leaves out the energy of that canting, which can exceed the whole anisotropy, and reverse its sign.", "The finest k-mesh has 1,944 points. The directions' energies are summed on it by tetrahedra, which have no smearing but converge more slowly with the k-mesh. The density, the spin and orbital moments and the elements' shares have a Gaussian smearing of 0.1 eV. The PAW data and the cutoff, of 561 eV, are the defaults of the DFT code."]}, "run_times": {"this_property": ["r²SCAN single point (12 atoms, 243 k-points, spin-polarised): 42 s on 4 vCPUs (Intel Xeon).", "NumPy and SciPy, dipolar sum over the spin density: 9 s on 4 vCPUs (Intel Xeon).", "r²SCAN single point with force-theorem magnetic anisotropy, continued from the converged state (12 atoms, 243 k-points, 1,944-point k-mesh for the non-self-consistent bands, spin-polarised): 11 min on 4 vCPUs (Intel Xeon).", "Together these used 49 vCPU-minutes."]}}